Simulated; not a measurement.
{"material": "amorphous B₆₉C₃₁ at 2.101 g/cm³", "nominal_atomic_percent": {"B": 69.0, "C": 31.0}, "how_its_cells_were_made": "Learned potentials (NEPs) cooled 6 melts of about 100 atoms (starting temperature 2900 to 3300 K) at 6.3 to 29 K/ps, at the stated density. Of several coolings of each, the amorphous one of lowest energy was annealed by the learned potential PET-MAD. The amorphous ones were 6 from NEP89. VASP, in r²SCAN+rVV10 without spin, then relaxed each glass's atoms at 0 K. Springs hindered gas molecules from forming while it was hot. The density is an input. So fast a quench leaves far more dangling bonds than a real film has, and the composition may really crystallise or unmix.", "cell": "Number 4 of 6. One cell's values scatter about the glass's.", "atoms_in_the_cell": {"B": 70, "C": 31}, "structure": {"method": "A learned potential's quench, last relaxed in r²SCAN+rVV10 by our DFT code.", "cubic_cell_side_angstrom": 9.627, "positions_angstrom": {"B": [[5.41, 2.58, 7.85], [0.94, 0.78, 5.98], [6.84, 9.57, 7.65], [6.06, 5.32, 0.63], [8.27, 2.72, 1.03], [2.48, 7.03, 1.15], [7.08, 5.47, 2.33], [2.74, 0.07, 4.09], [5.12, 5.43, 8.87], [7.83, 5.42, 0.55], [8.77, 4.13, 9.6], [6.64, 9.54, 9.34], [5.01, 5.76, 7.16], [4.14, 2.45, 0.68], [5.09, 5.52, 5.36], [5.3, 0.68, 8.33], [8.09, 1.21, 1.9], [4.87, 8.28, 5.72], [8.7, 1.78, 4.65], [1.59, 7.98, 5.43], [2.69, 1.63, 0.4], [6.99, 0.32, 3.31], [4.58, 4.34, 2.92], [4.6, 1.38, 6.28], [4.84, 7.52, 7.29], [1.61, 4.58, 0.01], [7.65, 2.97, 2.61], [6.83, 6.69, 9.34], [1.76, 4.26, 3.75], [1.75, 5.45, 5.85], [6.22, 1.33, 6.75], [6.82, 0.09, 1.43], [6.52, 7.78, 5.11], [0.29, 6.18, 4.66], [5.21, 5.81, 2.13], [0.34, 2.76, 7.76], [1.21, 3.06, 5.59], [3.81, 7.31, 0.0], [7.96, 1.07, 6.72], [8.81, 4.18, 5.82], [5.15, 7.21, 3.13], [7.87, 2.55, 9.07], [3.23, 1.59, 2.15], [8.71, 8.85, 4.75], [9.46, 8.11, 0.51], [2.34, 7.34, 7.54], [6.63, 5.47, 6.44], [2.53, 3.39, 0.77], [6.41, 6.75, 7.71], [8.9, 6.86, 6.1], [2.83, 2.04, 7.44], [5.3, 6.84, 0.59], [0.05, 1.27, 1.07], [0.54, 5.43, 7.71], [4.46, 8.7, 2.61], [6.77, 1.6, 0.38], [9.02, 4.25, 3.77], [2.32, 3.17, 2.53], [6.4, 8.21, 6.83], [0.12, 6.22, 2.22], [3.99, 7.22, 1.77], [4.02, 6.78, 5.94], [6.52, 4.07, 4.66], [1.54, 2.0, 1.53], [6.71, 8.12, 0.78], [8.18, 0.63, 8.73], [3.83, 0.01, 5.67], [7.1, 2.76, 7.02], [3.85, 3.68, 5.59], [6.36, 8.51, 2.59]], "C": [[7.46, 4.32, 3.37], [3.0, 1.05, 8.69], [2.33, 4.1, 5.26], [1.6, 6.21, 0.09], [8.25, 6.35, 1.86], [7.71, 1.63, 3.44], [0.42, 4.11, 8.61], [1.32, 6.57, 8.33], [2.12, 9.47, 5.4], [3.62, 0.29, 2.98], [5.09, 7.02, 4.69], [7.28, 8.62, 4.04], [5.4, 2.17, 9.36], [1.4, 2.04, 6.81], [3.83, 3.23, 2.03], [8.1, 7.24, 0.66], [7.36, 6.94, 6.36], [9.45, 3.12, 4.86], [0.07, 7.69, 5.03], [0.07, 5.45, 6.14], [3.66, 8.11, 8.24], [4.95, 4.15, 4.49], [9.27, 0.06, 0.18], [9.04, 0.55, 5.57], [8.53, 2.11, 7.8], [0.95, 7.12, 1.24], [3.88, 9.62, 8.32], [4.1, 2.79, 6.91], [7.29, 4.09, 6.14], [0.53, 5.28, 3.41], [2.46, 6.83, 5.96]]}}, "density": {"method": "It's an input.", "g_per_cm3": 2.1}, "pressure": {"method": "The static pressure at that density, in r²SCAN+rVV10 by our DFT code.", "known_error": "It was within 1.5 GPa of VASP's in 19 films. It depends on the quench, and isn't a prediction of a deposited film's stress.", "gpa": -5.4}, "thermal_conductivity": {"method": "Calculated by the harmonic theory of Allen and Feldman, in r²SCAN+rVV10 without spin, by our plane-wave PAW DFT code. That relaxed the cell's atoms again at its volume, to 0.003 eV/Å, and found its force constants by perturbation theory, at 500 eV and the k-point (¼, ¼, ¼). They were interpolated to 4×4×4 wavevectors. The long-ranged forces of the Born charges are left out in this cell, where the filled and empty levels at that k-point, which may be a defect's, lie within 0.5 eV, and the levels there are smeared by 0.05 eV. A mode's diffusivity sums its couplings to the others by the heat flux, and we gave that sum's delta function a Gaussian's standard deviation of 2.1 meV, which is four spacings of the lower half of the modes. The modes have Bose–Einstein statistics, and the structure is frozen at every temperature. Anharmonicity, the long free paths of sound waves, any electrons' heat and a film's interfaces are left out.", "known_error": "It failed its check, and can read far too low. For 17 films of silicon nitride, silicon and carbon at room temperature, it gave a median 0.7 of the measured value, and 0.4 to 1.0 for eight in ten. It told them apart no better than one constant does. Hydrogenated silicon came out at a third of the measured value, and a bulk diamond-like carbon at under a tenth. Three carbon films read 0.8 to 1.5 at room temperature, and 0.4 to 0.9 at 100 K.", "cautions": ["Some of these results are doubtful; see the notes after them."], "at_300_k_w_per_m_k": 1.55, "along_x_y_and_z_at_300_k_w_per_m_k": [1.65, 1.57, 1.44], "by_temperature_w_per_m_k": {"100 K": 0.445, "150 K": 0.786, "200 K": 1.1, "250 K": 1.35, "300 K": 1.55, "400 K": 1.83, "500 K": 2.0, "600 K": 2.1}, "notes_on_the_results": {"cautions": ["In this cell, halving or doubling the Gaussian changes the value at 100 K by 24%."]}}, "run_times": ["r²SCAN+rVV10 relaxation, perturbation theory and Allen–Feldman sums in our DFT code (101 atoms): 296 s on 16 vCPUs (AMD EPYC)."]}